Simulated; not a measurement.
{"formula": "LiEu3SiO4Cl3", "space_group": "Pmna", "property": "band gap and magnetic moments under pressure", "method": {"name": "r²SCAN, from cells of slightly less and more volume with the shape and atoms relaxed, at 0 K", "program": "dft", "known_error": "In our tests of r²SCAN on nine mostly stiff crystals without moments, the gap's dE/d ln V was on average 1.0 eV from the measured one and its dE/dP 7 meV per GPa, though a soft crystal's error per GPa can be many times that, and those tests say nothing of a magnet's slopes."}, "notes": ["The remaining notes are on the crystal's structure and ground state.", "r²SCAN can make the volume of a compound of divalent Eu 5% too small.", "r²SCAN puts europium's filled 4f states too high, so the real gap may be much wider than r²SCAN's.", "r²SCAN can choose the wrong magnetic order, or give one to a crystal that really has none."], "structure": {"cell": {"a": 9.404, "b": 6.969, "c": 13.546}, "sites": [["Li", "2a", 0, 0, 0], ["Li", "2b", 0.5, 0, 0], ["Eu", "4f", 0.2408, 0.5, 0], ["Eu", "4g", 0.25, 0.1684, 0.25], ["Eu", "4h", 0, 0.2774, 0.6907], ["Si", "4h", 0, 0.2931, 0.3885], ["O", "4h", 0, 0.078, 0.341], ["O", "4h", 0, 0.2765, 0.5084], ["O", "8i", 0.1391, 0.4128, 0.3504], ["Cl", "4h", 0, 0.2998, 0.1071], ["Cl", "8i", 0.1834, 0.1653, 0.8742]], "relaxed_in": "r²SCAN", "starting_structure": "a measured one from the Crystallography Open Database"}, "values": {"gap_slope_with_pressure_meV_per_GPa": 36.4, "gap_slope_with_log_volume_eV": -1.76, "least_direct_gap_slope_with_log_volume_eV": -1.7, "log_moment_slope_with_log_volume": 0.01, "hydrostatic_bulk_modulus_GPa": 48.3}, "ground_state": {"method": "r²SCAN", "program": "dft", "energy_above_hull_meV_per_atom": 1, "band_gap_eV": 0.83, "magnetic_order": "ferromagnetic"}, "notes_on_the_results": {"notes": ["With 2% less and more volume (steps of 0.02 in ln V), and the shape and atoms relaxed, in the same magnetic order, the pressure changes by +1.01 and −0.92 GPa, which is a bulk modulus of 48.3 GPa. Each 1% of volume changes a by 0.38%, b by 0.23% and c by 0.39%.", "The r²SCAN gap changes by +37 meV when squeezed and by −33 meV when stretched, so dE/d ln V is −1.76 eV and dE/dP is 36.4 meV per GPa.", "The least direct gap changes by +36 meV when squeezed and by −32 meV when stretched, so its dE/d ln V is −1.70 eV and its dE/dP is 35.1 meV per GPa.", "The integral of the spin density's size, which is 1.77 μB per atom, changes by −0.02% when squeezed and by +0.02% when stretched, so d ln m/d ln V is 0.01. The net moment doesn't change."]}, "run_times": {"this_property": ["r²SCAN relaxation in a fixed cell, 6 runs (48 atoms, 48 k-points, spin-polarised): from 1.9 min (3 steps) to 3.3 min (5 steps) on 16 vCPUs, summing to 16 min.", "r²SCAN single point with band energies, 3 runs (48 atoms, 48 k-points, spin-polarised): from 68 s (bands at 20 k-points) to 2.2 min (bands at 69 k-points) on 16 vCPUs, summing to 4.5 min.", "Together these used 5.3 vCPU-hours."]}}